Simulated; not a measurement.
{"fragment": "N(CH3)3", "formula": "C3H9N", "face": "RhAl(110)", "about": "Part of a network of reactions for the thermal atomic layer deposition of RhAl on itself. The slab was cut from the crystal at rev-vdW-DF2's lattice (a = 2.990 Å), and is 6.4 Å thick, with its lowest 50% of atoms held and Al and Rh outermost. In rev-vdW-DF2 it had the lowest surface energy of 8 endings of 5 low-index faces that aren't polar, each in its smallest cell, at chemical potentials midway between those of the film's equilibria with its two neighbouring solids. In rev-vdW-DF2's tests of this slab with Cl, CO and an adatom, a finer k-mesh than the energies' moved an energy of adsorption by up to 0.04 eV (2.3%), a wider cell (where the site was the same) by 0.009 eV (0.5%), and more held layers by 0.06 eV (3.7%), where the percentages are of those energies' mean size.", "method": "Plane-wave PAW DFT. rev-vdW-DF2 made the structures and vibrations, from starts that learned potentials proposed, and r²SCAN+rVV10, optB88-vdW and RPBE are single points on those structures. optB88-vdW is close kin to rev-vdW-DF2, so their agreement shows little, and RPBE has no dispersion, so it binds large fragments too weakly. A star marks what is adsorbed. Each fragment is alone in its cell on a clean face, where a film that grows is crowded and rough. Energies are electronic, with no zero-point energy unless they say so. The slab is Al32Rh32, with its lowest 32 atoms held, in a cell of 1.01 nm² by 22.5 Å, with a dipole correction. Its k-mesh is 2×2 shifted for structures and 3×3 for energies, which are extrapolated from a Gaussian smearing of 0.2 eV. Each energy had a search for lower electronic states. rev-vdW-DF2's also tested for a magnet, and the other methods have spin only where it found one. Free molecules and solids were relaxed in rev-vdW-DF2 too, in cells and meshes of their own, and each method has one cutoff for them and the slab. Atoms count as bonded within 1.22 times the sum of their covalent radii plus 0.1 Å, and hollows of different stacking aren't told apart. Wavenumbers are with the slab held still, so by the reduced mass the stretch of a bond to one of its atoms is too low, by up to about half where that atom is much the lighter.", "search": "The learned potential PET-MAD relaxed 112 starts, which were made by docking it at random sites. It then tried 64 changes to the lowest. Another learned potential relaxed 144 more starts. DFT relaxed 5 of the proposed structures.", "known_errors": ["Against 9 binding energies of H, O and small molecules on Ru, Rh and Ir, derived from measurements, the mean absolute error was 0.33 eV (29% of the mean size) in rev-vdW-DF2, 0.49 (43%) in r²SCAN+rVV10, 0.33 (29%) in optB88-vdW and 0.29 (25%) in RPBE. In rev-vdW-DF2, all of them were too strong. RPBE's error is mostly that of NH₃ and two alkanes, which it binds too weakly or not at all. In rev-vdW-DF2, 7 differences between them of over 0.2 eV (0.61 on average) were 25% off, and 100% had the right sign. So rev-vdW-DF2 missed our pass mark (0.2 eV and 25%, with differences under 50% off and 85% right in sign). Trends between faces are barely tested. No measured case had a halogen, a precursor or a large ligand, or was on Mo or a compound.", "A random 75 early fragments were searched again, about three times as hard and from another seed. In rev-vdW-DF2 that found a state over 0.1 eV lower (3% of a mean formation energy) in 6 of them, by at most 0.8 eV. The larger ones among them had had about 50 to 65 starts on PET-MAD, where later ones have 112."], "adsorption_energy_eV": {"reaction": "N(CH3)3(g) → N(CH3)3*", "rev-vdW-DF2": -1.03, "r²SCAN+rVV10": -1.13, "optB88-vdW": -1.12, "RPBE": -0.12, "range": "1.01 eV, 119% of their mean size (0.10 eV without RPBE)", "signs": "agree"}, "formation_energy_eV": {"reaction": "3 CH4(g) + NH3(g) → N(CH3)3* + 3 H2(g)", "rev-vdW-DF2": 1.6, "r²SCAN+rVV10": 1.83, "optB88-vdW": 1.49, "RPBE": 3.05, "range": "1.56 eV, 78% of their mean size (0.34 eV without RPBE)", "signs": "agree"}, "desorption": {"about": "Whole, by detailed balance with an ideal gas, assuming that every collision sticks with no barrier, on 15 sites a nm². It may react sooner. The adsorbate's atoms vibrate harmonically on a rigid slab, with imaginary modes and those under 50 cm⁻¹ raised to that, which understates the entropy of what is loosely bound.", "°C": [200, 300, 400], "rev-vdW-DF2_zero_point_change_on_adsorbing_eV": 0.06, "free_energy_of_adsorption_at_10_Pa_eV": {"rev-vdW-DF2": [0.25, 0.5, 0.74], "r²SCAN+rVV10": [0.15, 0.4, 0.65], "optB88-vdW": [0.16, 0.41, 0.65]}, "log10_rate_constant_per_s": {"rev-vdW-DF2": [6.7, 8.4, 9.5], "r²SCAN+rVV10": [5.6, 7.5, 8.8], "optB88-vdW": [5.7, 7.6, 8.8], "range": [1.1, 0.9, 0.7]}, "unbound_at_this_structure_or_too_weakly_bound_for_a_rate_in": ["RPBE"]}, "in_rev-vdW-DF2": {"bonded": "N to 1 Al", "bonds_to_the_slab_Å": {"N5–Al(s)": [2.2]}, "own_bonds_Å": {"C1–N5": 1.48, "N5–C6": 1.48, "N5–C10": 1.48}, "bader_charge_e": -0.09, "bader_charges_e": {"C1": 0.28, "N5": -1.1, "C6": 0.28, "C10": 0.28}, "work_function_eV": {"clean": 5.05, "with_it": 3.91}, "largest_move_of_a_slab_atom_Å": 0.37, "wavenumbers_cm-1": "44 66 75 148 201 210 264 305 317 413 420 470 799 983 985 1028 1074 1075 1198 1225 1226 1379 1381 1410 1414 1419 1420 1440 1442 1450 2896 2899 2905 2981 2981 2983 3006 3016 3018", "poses_and_their_eV_above_it_on_the_structures_mesh": [["N to 1 Al", 0.0], ["N to 1 Rh", 0.17]], "structure_Å": "C1 0.00 0.00 3.07; H2 -0.01 0.00 4.18; H3 0.06 1.03 2.70; H4 -0.93 -0.45 2.69; N5 1.16 -0.77 2.57; C6 1.08 -2.16 3.08; H7 0.13 -2.61 2.77; H8 1.90 -2.76 2.66; H9 1.13 -2.16 4.18; C10 2.41 -0.16 3.08; H11 2.46 0.89 2.76; H12 2.43 -0.21 4.18; H13 3.28 -0.70 2.67; Al(s) 1.16 -0.77 0.37"}, "run_times": ["a search for a fragment's poses with the learned potential PET-MAD (77 atoms): 314 s on 16 vCPUs (AMD EPYC).", "relaxations with a learned potential, and not DFT (77 atoms): 17 s on one shared H100.", "rev-vdW-DF2 relaxation of a slab, 6 runs (64 to 77 atoms): 21 to 114 s each on 16 vCPUs (AMD EPYC, Intel Xeon).", "rev-vdW-DF2 single point on a slab, with a search for lower electronic states, 3 runs (64 to 77 atoms): 12 to 271 s each on 16 vCPUs (AMD EPYC).", "r²SCAN+rVV10 single point on a slab, with a search for lower electronic states, 2 runs (64 to 77 atoms): 55 to 72 s each on 16 vCPUs (AMD EPYC).", "optB88-vdW single point on a slab, with a search for lower electronic states, 2 runs (64 to 77 atoms): 19 to 33 s each on 16 vCPUs (AMD EPYC).", "RPBE single point on a slab, with a search for lower electronic states, 2 runs (64 to 77 atoms): 16 to 28 s each on 16 vCPUs (AMD EPYC, Intel Xeon).", "rev-vdW-DF2 force constants of an adsorbate by finite differences in the DFT code, 3 runs (77 atoms): 209 to 441 s each on 16 vCPUs (AMD EPYC, Intel Xeon)."]}